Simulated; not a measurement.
{"formula": "Cu2AgZn2Al2", "space_group": "C2/m", "property": "orbital make-up of the electronic states", "method": {"name": "r²SCAN, with Löwdin's projections of the states", "program": "our DFT code", "known_error": "In our tests on 61 crystals, our DFT code and VASP agreed within 0.05 eV on a centre and 1 point on a share nine times in ten, but another choice of orbitals often changes a share by 10 to 60% of itself, and typically moves a centre by 0.1 eV, or by 0.3 for an early metal's d and 0.7 for a metal's p."}, "notes": ["Our DFT code projects the states on free atoms' orbitals, made orthogonal by Löwdin's method, and our own script averages over energy, so counts and shares are approximate.", "A shell's centre is the mean energy of the middle 80% of its filled states, over all its element's atoms, and its marks are the means around their 10% and 90% points. Its count includes its share of the bonds, so a formally empty shell has one too.", "In our tests against measurement (in arXiv:1505.05245 and arXiv:2007.11150), r²SCAN put the d states of Zn and Cd 1.6 to 3.2 eV too high.", "Energies are from the Fermi level, and states are counted down to −12 eV, or −17 for Zn 3d and Al 3p. A shell may have gaps between its marks, so its centre is a mean and needn't be a level. Weight in a distant band can pull a mark far out, and the centre too.", "Densities of states are of both spins, and are converged to about 5%, except beside narrow peaks and in dips. Those at the Fermi level are averaged over about 0.1 eV, so beside a steep edge they take in its tail."], "caution": "Some of these results are doubtful; see the notes after them.", "values": {"filled_shells": {"Cu 3d": {"electrons_per_atom": 9.8, "centre_eV": -3.81, "lower_mark_eV": -4.9, "upper_mark_eV": -2.9}, "Ag 4d": {"electrons_per_atom": 9.7, "centre_eV": -6.29, "lower_mark_eV": -7.5, "upper_mark_eV": -4.8}, "Zn 3d": {"electrons_per_atom": 10.0, "centre_eV": -8.18, "lower_mark_eV": -8.5, "upper_mark_eV": -7.5}, "Al 3p": {"electrons_per_atom": 2.9, "centre_eV": -4.31, "lower_mark_eV": -8.5, "upper_mark_eV": -0.9}}, "states_at_the_fermi_level_per_eV_per_atom": 0.28, "mean_states_per_eV_per_atom_in_ranges_from_the_fermi_level": {"−1.5 to 0 eV": 0.25, "−0.3 to 0 eV": 0.26, "0 to 0.3 eV": 0.29, "0 to 1.5 eV": 0.31}, "shares_at_the_fermi_level_percent": {"Al 3p": 34, "Cu 3d": 9, "Ag 4d": 4, "Zn 3d": 1, "the rest": 52}, "states_at_the_fermi_level_per_eV_per_atom_of_its_element": {"Cu 3d": 0.083, "Ag 4d": 0.085, "Zn 3d": 0.01, "Al 3p": 0.34}}, "structure": {"cell": {"a": 8.587, "b": 3.757, "c": 6.095, "beta": 95.97}, "sites": [["Cu", "4i", 0.1459, 0, 0.4346], ["Ag", "2a", 0, 0, 0], ["Zn", "4i", 0.4264, 0, 0.306], ["Al", "4i", 0.2855, 0, 0.8352]], "relaxed_in": "r²SCAN", "starting_structure": "a calculated one from the Alexandria database"}, "ground_state": {"method": "r²SCAN", "program": "our DFT code", "energy_above_hull_meV_per_atom": 112, "magnetic_order": "none"}, "notes_on_the_results": {"notes": ["Within 1.5 eV of the Fermi level the density of states, per eV and atom and averaged over about 0.1 eV, is highest (0.34) at +0.40 eV. Within 1.5 eV of the Fermi level it is lowest (0.19) at −0.45 eV.", "The rest of the states lies in shells that aren't named, such as most elements' outer s, or in no orbital, as between the atoms. At the Fermi level it is so large that the named shells are a poor description. Most metals' empty p shells aren't projected on, so their neighbours' counts and shares take in part of that weight."]}, "run_times": {"this_property": ["Our DFT code, r²SCAN single point with density of states (7 atoms, 600 k-points, 3,971-point k-mesh for the density of states): 34 s on 16 vCPUs (Intel Xeon)."]}}